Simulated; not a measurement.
{"formula": "Ba2CdO2I2", "space_group": "C2/m", "property": "refractive index and optical absorption", "method": {"name": "r²SCAN+rVV10 by independent particles, moved to HSE06's gap, without excitons, local fields, phonons or spin–orbit coupling", "program": "dft", "known_error": "In our tests on 54 crystals with direct gaps over 1.2 eV, it missed the refractive index measured below the gap by 3% on average, while Abbe numbers were about a quarter too high, and absorption near the edge was often only half the measured."}, "notes": ["If p, d or f levels of I form a band edge, spin–orbit coupling mixes them, which can shrink the spread between polarisations.", "The remaining notes are on the crystal's structure and ground state.", "The gap in r²SCAN+rVV10 is typically 20 to 30% too narrow, by our tests.", "With spin–orbit coupling a gap in r²SCAN+rVV10 is usually too narrow, so it needn't be nearer the real one than the gap without."], "caution": "Some of these results are doubtful; see the notes after them.", "values": {"refractive_index_at_long_wavelengths": 2.03, "electronic_permittivity": 4.11, "refractive_index_at_589_nm": 2.08, "refractive_index_at_589_nm_by_polarisation": {"nearly perpendicular to the bc plane": 2.05, "along b": 2.08, "at 9° from c": 2.12}, "birefringence_at_long_wavelengths": 0.062, "birefringence_at_589_nm": 0.073, "abbe_number": 25, "onset_of_direct_absorption_at_1_per_μm_eV": 4.61, "onset_above_band_gap_eV": 0.18, "onset_of_direct_absorption_at_10_per_μm_eV": 4.97, "direct_absorption_at_589_nm_per_μm": 0, "efficiency_of_an_ideal_solar_cell_0.5_μm_thick_by_direct_absorption_percent": 0.0}, "structure": {"cell": {"a": 12.687, "b": 4.35, "c": 8.545, "beta": 123.1}, "sites": [["Ba", "4i", 0.2002, 0, 0.7778], ["Cd", "2a", 0, 0, 0], ["O", "4i", 0.1809, 0, 0.0645], ["I", "4i", 0.4295, 0, 0.6571]], "relaxed_in": "r²SCAN+rVV10", "starting_structure": "a guess, made by putting other elements into another crystal's structure, and relaxing or resizing it with learned potentials"}, "ground_state": {"method": "r²SCAN+rVV10", "program": "dft", "energy_above_hull_meV_per_atom": 0, "magnetic_order": "none"}, "notes_on_the_results": {"notes": ["Every transition is moved up by 0.67 eV, which makes the least direct gap 4.59 eV, as in HSE06. The band gap in HSE06 is 4.43 eV, and without phonons nothing is absorbed between the two.", "The transition across r²SCAN+rVV10's least direct gap, at Γ, is allowed: its Kane energy 2|p|²/m is 4.89 eV, as a mean over polarisations. That is summed over the 2 transitions within about 0.03 eV of the lowest.", "Some polarisation reaches 1 per μm at 4.60 eV, and at 4.87 eV all of them do, a spread of 0.28 eV. The first polarisation lies along b and the last perpendicular to the bc plane, 90° apart.", "Up to 12 eV, the mean ε₂, smoothed by 0.1 eV, has peaks of 7.6 at 6.5 eV and 7.9 at 7.3 eV.", "Spin–orbit coupling, which is left out, narrows the least direct gap by 0.26 eV, and may move the onsets by as much.", "The onsets share the error of HSE06's gap. In our tests on crystals other than halides to which it gave 4 to 6 eV, HSE06 missed 14 measured band gaps by 0.4 eV on average, nearly always too narrow, and 28 edges of absorption by as much, either way."]}, "run_times": {"this_property": ["HSE06 single point with band energies (7 atoms, 30 k-points, bands at 7 k-points): 16 s on 16 vCPUs (Intel Xeon).", "r²SCAN+rVV10 single point with independent-particle optics (7 atoms, 108 k-points, 89 bands, k·p interpolation between the k-points): 54 s on 4 vCPUs (Intel Xeon).", "r²SCAN+rVV10 single point with independent-particle optics (7 atoms, 108 k-points, 1 k-point for the optics, 28 empty bands): 45 s on 4 vCPUs (Intel Xeon).", "Together these used 11 vCPU-minutes."]}}